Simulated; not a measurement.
{"series": "On fluorinated monoclinic ZrO₂(-111), with 18.0 F per nm², a reagent hands one acac to one Zr atom, and leaves with one of the surface's halogen atoms", "what_changes": "the reagent", "about": "These values are gathered from the members' own records, and the series may have further members that aren't given here. A pair of members is compared in the methods that have both. The methods disagree on it if two put it in opposite orders, each by more than any stated margin, and it's otherwise too close to tell if one is within that margin. Signs are counted likewise. A percentage is null where the mean size is within the margin. Agreement between methods doesn't show that they're right.", "quantities": [{"quantity": "the adsorption energy, in eV", "methods_and_checks": ["A model of a step in thermal atomic layer etching. Materials and reagents are varied systematically, so this pair needn't be a known or workable etch. A star marks what is bound to the surface. Each gas is the one written molecule, though some would condense or form dimers, as those of Al and Ga do strongly. Plane-wave PAW DFT on slabs in the DFT code, with no zero-point terms. A learned potential proposed the structures, r²SCAN+rVV10 converged them, and any other method is a single point on those. This sort missed our check against the temperatures at which chlorosilanes begin to exchange Cl for F on fluoride powders, which tests only an order. Over 14 cases, the path's highest point over the free reagent in r²SCAN+rVV10 put 16 of 22 like pairs (73%) in the measured order, where the mark was 75% and chance gives 50%. No other reagent or sort of surface was tested. Si(CH₃)₄, which doesn't react, lay above SiCl₄ on 5 of the 5 fluorides that have both values, where the mark was 5 of 6. No single step's measured barrier was found. RPBE has no dispersion term, so can put a state that dispersion binds, as it does a large adsorbed molecule, far too high. The methods' agreement is therefore also counted without it. A search with twice the effort and another seed led DFT to a highest saddle or a product over 0.1 eV lower in 8 of 28 repeated cases (by up to 1.19 eV), and to another sort of outcome in 3. On bare oxides alone, it found a lower one in 4 of 7. "], "members": [{"member": "Hacac", "note": "F* + Hacac → acac* + HF. acac is acetylacetonate. It's on the prepared surface, which can rebuild to a lower form. Its own record lists a doubt.", "r²SCAN+rVV10": -1.31, "HSE06-D3(BJ)": -1.39, "rev-vdW-DF2": -1.09, "RPBE": 0.04, "ωB97M-V": -1.38}, {"member": "Sn(acac)₂", "note": "F* + Sn(acac)₂ → acac* + SnF(acac). acac is acetylacetonate. It's on the prepared surface, which can rebuild to a lower form. Its own record lists a doubt.", "r²SCAN+rVV10": -1.22, "HSE06-D3(BJ)": -1.53, "rev-vdW-DF2": -0.83, "RPBE": 0.76}], "agreement": {"margin": 0.03, "all methods but RPBE": {"on_each_member's_sign": {"agree": 2, "disagree": 0}, "on_each_pair's_order": {"agree": 0, "disagree": 1}}, "all methods": {"on_each_member's_sign": {"agree": 0, "disagree": 2}, "on_each_pair's_order": {"agree": 0, "disagree": 1}}, "HSE06-D3(BJ) against r²SCAN+rVV10": {"on_each_member's_sign": {"agree": 2, "disagree": 0}, "on_each_pair's_order": {"agree": 0, "disagree": 1}, "mean_difference": -0.195, "mean_absolute_difference_as_percent_of_the_mean_size": 15.4, "mean_absolute_difference_in_changes_between_members_as_percent_of_their_mean_size": 255.6}, "rev-vdW-DF2 against r²SCAN+rVV10": {"on_each_member's_sign": {"agree": 2, "disagree": 0}, "on_each_pair's_order": {"agree": 1, "disagree": 0}, "mean_difference": 0.305, "mean_absolute_difference_as_percent_of_the_mean_size": 24.1, "mean_absolute_difference_in_changes_between_members_as_percent_of_their_mean_size": 188.9}, "RPBE against r²SCAN+rVV10": {"on_each_member's_sign": {"agree": 0, "disagree": 2}, "on_each_pair's_order": {"agree": 1, "disagree": 0}, "mean_difference": 1.67, "mean_absolute_difference_as_percent_of_the_mean_size": 131.6, "mean_absolute_difference_in_changes_between_members_as_percent_of_their_mean_size": 700.0}}}, {"quantity": "the reaction energy, in eV", "methods_and_checks": ["A model of a step in thermal atomic layer etching. Materials and reagents are varied systematically, so this pair needn't be a known or workable etch. A star marks what is bound to the surface. Each gas is the one written molecule, though some would condense or form dimers, as those of Al and Ga do strongly. Plane-wave PAW DFT on slabs in the DFT code, with no zero-point terms. A learned potential proposed the structures, r²SCAN+rVV10 converged them, and any other method is a single point on those. This sort missed our check against the temperatures at which chlorosilanes begin to exchange Cl for F on fluoride powders, which tests only an order. Over 14 cases, the path's highest point over the free reagent in r²SCAN+rVV10 put 16 of 22 like pairs (73%) in the measured order, where the mark was 75% and chance gives 50%. No other reagent or sort of surface was tested. Si(CH₃)₄, which doesn't react, lay above SiCl₄ on 5 of the 5 fluorides that have both values, where the mark was 5 of 6. No single step's measured barrier was found. RPBE has no dispersion term, so can put a state that dispersion binds, as it does a large adsorbed molecule, far too high. The methods' agreement is therefore also counted without it. A search with twice the effort and another seed led DFT to a highest saddle or a product over 0.1 eV lower in 8 of 28 repeated cases (by up to 1.19 eV), and to another sort of outcome in 3. On bare oxides alone, it found a lower one in 4 of 7. "], "members": [{"member": "Hacac", "note": "F* + Hacac → acac* + HF. acac is acetylacetonate. It's on the prepared surface, which can rebuild to a lower form. The surface after is in the lowest form that was found with the ligand on that atom, and not the path's own. Its own record lists a doubt.", "r²SCAN+rVV10": -0.45, "rev-vdW-DF2": -0.32, "RPBE": 0.77, "HSE06-D3(BJ)": -0.55, "ωB97M-V": -0.61}, {"member": "Sn(acac)₂", "note": "F* + Sn(acac)₂ → acac* + SnF(acac). acac is acetylacetonate. It's on the prepared surface, which can rebuild to a lower form. Its own record lists a doubt.", "r²SCAN+rVV10": -0.68, "HSE06-D3(BJ)": -0.78, "rev-vdW-DF2": -0.58, "RPBE": 0.2}], "agreement": {"margin": 0.03, "all methods but RPBE": {"on_each_member's_sign": {"agree": 2, "disagree": 0}, "on_each_pair's_order": {"agree": 1, "disagree": 0}}, "all methods": {"on_each_member's_sign": {"agree": 0, "disagree": 2}, "on_each_pair's_order": {"agree": 1, "disagree": 0}}, "rev-vdW-DF2 against r²SCAN+rVV10": {"on_each_member's_sign": {"agree": 2, "disagree": 0}, "on_each_pair's_order": {"agree": 1, "disagree": 0}, "mean_difference": 0.115, "mean_absolute_difference_as_percent_of_the_mean_size": 20.4, "mean_absolute_difference_in_changes_between_members_as_percent_of_their_mean_size": 13.0}, "HSE06-D3(BJ) against r²SCAN+rVV10": {"on_each_member's_sign": {"agree": 2, "disagree": 0}, "on_each_pair's_order": {"agree": 1, "disagree": 0}, "mean_difference": -0.1, "mean_absolute_difference_as_percent_of_the_mean_size": 17.7, "mean_absolute_difference_in_changes_between_members_as_percent_of_their_mean_size": 0.0}, "RPBE against r²SCAN+rVV10": {"on_each_member's_sign": {"agree": 0, "disagree": 2}, "on_each_pair's_order": {"agree": 1, "disagree": 0}, "mean_difference": 1.05, "mean_absolute_difference_as_percent_of_the_mean_size": 185.8, "mean_absolute_difference_in_changes_between_members_as_percent_of_their_mean_size": 147.8}}}]}